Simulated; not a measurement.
{"material": "amorphous P₀.₇Y₀.₃O₁.₆N₀.₄ on GaN", "family": "amorphous insulators on GaN and silicon carbide", "design": {"channel": "GaN", "host": "P", "guest": "Y", "share": 0.3, "nitrogen": 0.2}, "what": "one periodic stack of amorphous P₀.₇Y₀.₃O₁.₆N₀.₄ and GaN(0001), with two interfaces", "formula": "Ga120Y12H18N138O70P28", "method": "Quenched from the melt with the learned potential PET-MAD, and partly relaxed in r²SCAN with the channel's inner planes held. The barriers use this stack's line-up, HSE06 edges for the channel, and dielectric-dependent PBE0 edges for the vibrating glass. The channel is two mirrored halves, whose backs are capped with hydrogen and face each other across a gap.", "check_against_measurements": {"summary": "Barriers for holes were compared with 18 photoemission values from three groups, mostly of simple oxides on GaN. A change of insulator within one group's values was 0.63 eV off, against 1.03 eV for predicting no change, but among the metal oxides alone it was hardly better than predicting no change. Barriers for electrons failed the same check (1.6 eV off, no better than no change), and oxynitrides, the interface's own dipole and the other properties are unchecked.", "properties": {"barrier for holes": {"bar": "missed, with an error in a change of 0.63 eV, where 0.5 was allowed and predicting no change gives 1.03", "least_change_taken_as_resolved": "0.65 eV"}}, "failed": {"barrier for electrons": "an error in a change of 1.63 eV, against a bar of 0.50 and 1.60 for predicting no change"}}, "known_limit": "Against 12 measured cases on GaN and SiC, ten of this method's conduction edges were within about 0.8 eV, as often high as low. MgO's was about 3 eV too low, and that of an oxide of Al and Ti 1.5 eV too high. So a change in the barrier for electrons between insulators was no better than predicting none.", "caveats": ["By our own rule, a cell is partly crystallised if its cations' strongest Bragg peak is over half a perfect crystal's. Glassy ones have 0.15 to 0.4 of it, and some lie between.", "The hybrid's gaps of these glasses can miss those of real films by about 2 eV either way. Silica's is 9.9 eV against a measured 8.9 (Afanas'ev and Stesmans, 2000), and MgO's barriers on GaN are 2.3 eV for holes and 0.1 for electrons, against a measured 1.2 and 2.8 (Supardan and colleagues, 2019)."], "quench_ps": 13.8, "partly_crystallised": false, "strongest_bragg_peak_of_the_cations": 0.172, "barriers_ev": {"electrons": 3.147, "holes": 1.172}, "r2scan_gap_at_one_k_point_ev": 1.727, "largest_force_left_ev_angstrom": 0.067, "structure_from_learned_potential": {"lattice_angstrom": [[9.567, 5.524, 0.0], [-9.567, 5.524, 0.0], [0.0, 0.0, 47.786]], "sites_fractional": [["Ga", 0.0016, 0.5195, 0.5879], ["Ga", 0.1473, 0.8148, 0.5875], ["Ga", 0.9953, 0.0006, 0.5882], ["Ga", 0.159, 0.3394, 0.5918], ["Ga", 0.3402, 0.6709, 0.5847], ["Ga", 0.3268, 0.1598, 0.5872], ["Ga", 0.4957, 0.4986, 0.583], ["Ga", 0.6681, 0.8367, 0.5865], ["Ga", 0.4954, 0.0014, 0.5864], ["Ga", 0.6573, 0.331, 0.5866], ["Ga", 0.8412, 0.6642, 0.5899], ["Ga", 0.8297, 0.1755, 0.5855], ["N", 0.1745, 0.6681, 0.5722], ["N", 0.3207, 0.9886, 0.5744], ["N", 0.1633, 0.1708, 0.5764], ["N", 0.3283, 0.4974, 0.5733], ["N", 0.5053, 0.8405, 0.5732], ["N", 0.4909, 0.3264, 0.5725], ["N", 0.669, 0.6693, 0.5742], ["N", 0.8337, 0.0081, 0.5743], ["N", 0.6614, 0.1682, 0.5732], ["N", 0.8244, 0.4943, 0.5735], ["N", 0.9948, 0.8372, 0.5734], ["N", 0.9988, 0.3445, 0.5754], ["Ga", 0.1674, 0.6669, 0.5322], ["Ga", 0.3309, 0.9978, 0.5333], ["Ga", 0.1662, 0.1677, 0.5342], ["Ga", 0.3314, 0.4986, 0.5326], ["Ga", 0.5012, 0.8347, 0.5325], ["Ga", 0.4989, 0.3316, 0.5322], ["Ga", 0.6685, 0.6678, 0.5332], ["Ga", 0.8341, 0.0011, 0.533], ["Ga", 0.6662, 0.1673, 0.5325], ["Ga", 0.8323, 0.4995, 0.533], ["Ga", 0.9992, 0.8337, 0.533], ["Ga", 0.0014, 0.3361, 0.5338], ["N", 0.0, 0.5, 0.5194], ["N", 0.1667, 0.8333, 0.5194], ["N", 0.0, 0.0, 0.5194], ["N", 0.1667, 0.3333, 0.5194], ["N", 0.3333, 0.6667, 0.5194], ["N", 0.3333, 0.1667, 0.5194], ["N", 0.5, 0.5, 0.5194], ["N", 0.6667, 0.8333, 0.5194], ["N", 0.5, 0.0, 0.5194], ["N", 0.6667, 0.3333, 0.5194], ["N", 0.8333, 0.6667, 0.5194], ["N", 0.8333, 0.1667, 0.5194], ["Ga", 0.0, 0.5, 0.4784], ["Ga", 0.1667, 0.8333, 0.4784], ["Ga", 0.0, 0.0, 0.4784], ["Ga", 0.1667, 0.3333, 0.4784], ["Ga", 0.3333, 0.6667, 0.4784], ["Ga", 0.3333, 0.1667, 0.4784], ["Ga", 0.5, 0.5, 0.4784], ["Ga", 0.6667, 0.8333, 0.4784], ["Ga", 0.5, 0.0, 0.4784], ["Ga", 0.6667, 0.3333, 0.4784], ["Ga", 0.8333, 0.6667, 0.4784], ["Ga", 0.8333, 0.1667, 0.4784], ["N", 0.1667, 0.6667, 0.4651], ["N", 0.3333, 1.0, 0.4651], ["N", 0.1667, 0.1667, 0.4651], ["N", 0.3333, 0.5, 0.4651], ["N", 0.5, 0.8333, 0.4651], ["N", 0.5, 0.3333, 0.4651], ["N", 0.6667, 0.6667, 0.4651], ["N", 0.8333, 1.0, 0.4651], ["N", 0.6667, 0.1667, 0.4651], ["N", 0.8333, 0.5, 0.4651], ["N", 0.0, 0.8333, 0.4651], ["N", 1.0, 0.3333, 0.4651], ["Ga", 0.1667, 0.6667, 0.4241], ["Ga", 0.3333, 1.0, 0.4241], ["Ga", 0.1667, 0.1667, 0.4241], ["Ga", 0.3333, 0.5, 0.4241], ["Ga", 0.5, 0.8333, 0.4241], ["Ga", 0.5, 0.3333, 0.4241], ["Ga", 0.6667, 0.6667, 0.4241], ["Ga", 0.8333, 1.0, 0.4241], ["Ga", 0.6667, 0.1667, 0.4241], ["Ga", 0.8333, 0.5, 0.4241], ["Ga", 0.0, 0.8333, 0.4241], ["Ga", 1.0, 0.3333, 0.4241], ["N", 0.0, 0.5, 0.4107], ["N", 0.1667, 0.8333, 0.4107], ["N", 0.0, 0.0, 0.4107], ["N", 0.1667, 0.3333, 0.4107], ["N", 0.3333, 0.6667, 0.4107], ["N", 0.3333, 0.1667, 0.4107], ["N", 0.5, 0.5, 0.4107], ["N", 0.6667, 0.8333, 0.4107], ["N", 0.5, 0.0, 0.4107], ["N", 0.6667, 0.3333, 0.4107], ["N", 0.8333, 0.6667, 0.4107], ["N", 0.8333, 0.1667, 0.4107], ["Ga", 0.0, 0.5, 0.3698], ["Ga", 0.1667, 0.8333, 0.3698], ["Ga", 0.0, 0.0, 0.3698], ["Ga", 0.1667, 0.3333, 0.3698], ["Ga", 0.3333, 0.6667, 0.3698], ["Ga", 0.3333, 0.1667, 0.3698], ["Ga", 0.5, 0.5, 0.3698], ["Ga", 0.6667, 0.8333, 0.3698], ["Ga", 0.5, 0.0, 0.3698], ["Ga", 0.6667, 0.3333, 0.3698], ["Ga", 0.8333, 0.6667, 0.3698], ["Ga", 0.8333, 0.1667, 0.3698], ["N", 0.1667, 0.6667, 0.3564], ["N", 0.3333, 1.0, 0.3564], ["N", 0.1667, 0.1667, 0.3564], ["N", 0.3333, 0.5, 0.3564], ["N", 0.5, 0.8333, 0.3564], ["N", 0.5, 0.3333, 0.3564], ["N", 0.6667, 0.6667, 0.3564], ["N", 0.8333, 1.0, 0.3564], ["N", 0.6667, 0.1667, 0.3564], ["N", 0.8333, 0.5, 0.3564], ["N", 0.0, 0.8333, 0.3564], ["N", 1.0, 0.3333, 0.3564], ["H", 0.3333, 1.0, 0.335], ["H", 0.1667, 0.1667, 0.335], ["H", 0.3333, 0.5, 0.335], ["H", 0.5, 0.8333, 0.335], ["H", 0.6667, 0.6667, 0.335], ["H", 0.6667, 0.1667, 0.335], ["H", 0.8333, 0.5, 0.335], ["H", 0.0, 0.8333, 0.335], ["H", 1.0, 0.3333, 0.335], ["Ga", 0.9937, 0.4945, 0.9993], ["Ga", 0.1697, 0.8339, 0.001], ["Ga", 0.0075, 0.0003, 0.0016], ["Ga", 0.1692, 0.3356, 0.003], ["Ga", 0.3367, 0.6679, 0.003], ["Ga", 0.3338, 0.1699, 0.995], ["Ga", 0.503, 0.5046, 0.0027], ["Ga", 0.6705, 0.8403, 0.9964], ["Ga", 0.5002, 0.002, 0.9995], ["Ga", 0.6684, 0.3336, 0.005], ["Ga", 0.8412, 0.6757, 0.9996], ["Ga", 0.832, 0.165, 0.9994], ["N", 0.1647, 0.6606, 0.0126], ["N", 0.3354, 0.0059, 0.0124], ["N", 0.1728, 0.1712, 0.0132], ["N", 0.3368, 0.5028, 0.0153], ["N", 0.5025, 0.8344, 0.0135], ["N", 0.4995, 0.3353, 0.0129], ["N", 0.6699, 0.6729, 0.012], ["N", 0.8385, 0.002, 0.0125], ["N", 0.667, 0.1648, 0.015], ["N", 0.8359, 0.5056, 0.0139], ["N", 0.0057, 0.8349, 0.0159], ["N", 0.9992, 0.3319, 0.0131], ["Ga", 0.1657, 0.6659, 0.0543], ["Ga", 0.334, 0.0017, 0.0535], ["Ga", 0.1682, 0.1665, 0.0542], ["Ga", 0.334, 0.5006, 0.0557], ["Ga", 0.5017, 0.8343, 0.0543], ["Ga", 0.4982, 0.3323, 0.0544], ["Ga", 0.6682, 0.6691, 0.0537], ["Ga", 0.8338, 0.0, 0.0537], ["Ga", 0.6666, 0.1651, 0.0551], ["Ga", 0.8348, 0.5022, 0.0547], ["Ga", 0.0007, 0.8334, 0.0553], ["Ga", 0.9989, 0.3327, 0.0544], ["N", 0.0, 0.5, 0.0677], ["N", 0.1667, 0.8333, 0.0677], ["N", 0.0, 0.0, 0.0677], ["N", 0.1667, 0.3333, 0.0677], ["N", 0.3333, 0.6667, 0.0677], ["N", 0.3333, 0.1667, 0.0677], ["N", 0.5, 0.5, 0.0677], ["N", 0.6667, 0.8333, 0.0677], ["N", 0.5, 0.0, 0.0677], ["N", 0.6667, 0.3333, 0.0677], ["N", 0.8333, 0.6667, 0.0677], ["N", 0.8333, 0.1667, 0.0677], ["Ga", 0.0, 0.5, 0.1087], ["Ga", 0.1667, 0.8333, 0.1087], ["Ga", 0.0, 0.0, 0.1087], ["Ga", 0.1667, 0.3333, 0.1087], ["Ga", 0.3333, 0.6667, 0.1087], ["Ga", 0.3333, 0.1667, 0.1087], ["Ga", 0.5, 0.5, 0.1087], ["Ga", 0.6667, 0.8333, 0.1087], ["Ga", 0.5, 0.0, 0.1087], ["Ga", 0.6667, 0.3333, 0.1087], ["Ga", 0.8333, 0.6667, 0.1087], ["Ga", 0.8333, 0.1667, 0.1087], ["N", 0.1667, 0.6667, 0.1221], ["N", 0.3333, 1.0, 0.1221], ["N", 0.1667, 0.1667, 0.1221], ["N", 0.3333, 0.5, 0.1221], ["N", 0.5, 0.8333, 0.1221], ["N", 0.5, 0.3333, 0.1221], ["N", 0.6667, 0.6667, 0.1221], ["N", 0.8333, 1.0, 0.1221], ["N", 0.6667, 0.1667, 0.1221], ["N", 0.8333, 0.5, 0.1221], ["N", 0.0, 0.8333, 0.1221], ["N", 1.0, 0.3333, 0.1221], ["Ga", 0.1667, 0.6667, 0.163], ["Ga", 0.3333, 1.0, 0.163], ["Ga", 0.1667, 0.1667, 0.163], ["Ga", 0.3333, 0.5, 0.163], ["Ga", 0.5, 0.8333, 0.163], ["Ga", 0.5, 0.3333, 0.163], ["Ga", 0.6667, 0.6667, 0.163], ["Ga", 0.8333, 1.0, 0.163], ["Ga", 0.6667, 0.1667, 0.163], ["Ga", 0.8333, 0.5, 0.163], ["Ga", 0.0, 0.8333, 0.163], ["Ga", 1.0, 0.3333, 0.163], ["N", 0.0, 0.5, 0.1764], ["N", 0.1667, 0.8333, 0.1764], ["N", 0.0, 0.0, 0.1764], ["N", 0.1667, 0.3333, 0.1764], ["N", 0.3333, 0.6667, 0.1764], ["N", 0.3333, 0.1667, 0.1764], ["N", 0.5, 0.5, 0.1764], ["N", 0.6667, 0.8333, 0.1764], ["N", 0.5, 0.0, 0.1764], ["N", 0.6667, 0.3333, 0.1764], ["N", 0.8333, 0.6667, 0.1764], ["N", 0.8333, 0.1667, 0.1764], ["Ga", 0.0, 0.5, 0.2174], ["Ga", 0.1667, 0.8333, 0.2174], ["Ga", 0.0, 0.0, 0.2174], ["Ga", 0.1667, 0.3333, 0.2174], ["Ga", 0.3333, 0.6667, 0.2174], ["Ga", 0.3333, 0.1667, 0.2174], ["Ga", 0.5, 0.5, 0.2174], ["Ga", 0.6667, 0.8333, 0.2174], ["Ga", 0.5, 0.0, 0.2174], ["Ga", 0.6667, 0.3333, 0.2174], ["Ga", 0.8333, 0.6667, 0.2174], ["Ga", 0.8333, 0.1667, 0.2174], ["N", 0.1667, 0.6667, 0.2308], ["N", 0.3333, 1.0, 0.2308], ["N", 0.1667, 0.1667, 0.2308], ["N", 0.3333, 0.5, 0.2308], ["N", 0.5, 0.8333, 0.2308], ["N", 0.5, 0.3333, 0.2308], ["N", 0.6667, 0.6667, 0.2308], ["N", 0.8333, 1.0, 0.2308], ["N", 0.6667, 0.1667, 0.2308], ["N", 0.8333, 0.5, 0.2308], ["N", 0.0, 0.8333, 0.2308], ["N", 1.0, 0.3333, 0.2308], ["H", 0.3333, 1.0, 0.2521], ["H", 0.1667, 0.1667, 0.2521], ["H", 0.3333, 0.5, 0.2521], ["H", 0.5, 0.8333, 0.2521], ["H", 0.6667, 0.6667, 0.2521], ["H", 0.6667, 0.1667, 0.2521], ["H", 0.8333, 0.5, 0.2521], ["H", 0.0, 0.8333, 0.2521], ["H", 1.0, 0.3333, 0.2521], ["N", 0.2225, 0.2901, 0.8215], ["P", 0.2874, 0.5873, 0.6421], ["N", 0.1573, 0.8172, 0.9614], ["O", 0.3114, 0.7362, 0.8897], ["N", 0.1065, 0.0067, 0.7204], ["N", 0.7606, 0.0979, 0.8651], ["O", 0.0915, 0.4572, 0.9091], ["P", 0.1674, 0.2454, 0.8521], ["Y", 0.607, 0.215, 0.8748], ["N", 0.8594, 0.9776, 0.9021], ["P", 0.4897, 0.1964, 0.8171], ["O", 0.4577, 0.226, 0.9036], ["P", 0.6514, 0.0044, 0.9482], ["O", 0.8627, 0.0504, 0.6581], ["Y", 0.1434, 0.8361, 0.8083], ["O", 0.6245, 0.3501, 0.6253], ["Y", 0.2255, 0.1049, 0.9139], ["N", 0.559, 0.3004, 0.7925], ["P", 0.3092, 0.8622, 0.876], ["P", 0.6057, 0.4719, 0.635], ["Y", 0.1095, 0.559, 0.8645], ["O", 0.9872, 0.8628, 0.8312], ["O", 0.1904, 0.6418, 0.6563], ["P", 0.804, 0.575, 0.881], ["N", 0.0047, 0.7278, 0.732], ["P", 0.7596, 0.0282, 0.8946], ["O", 0.4452, 0.1225, 0.6705], ["O", 0.0559, 0.208, 0.626], ["O", 0.7701, 0.5699, 0.7607], ["N", 0.7876, 0.164, 0.9593], ["O", 0.6808, 0.3292, 0.966], ["O", 0.9378, 0.4313, 0.9615], ["P", 0.0395, 0.8858, 0.7424], ["O", 0.7874, 0.9029, 0.8416], ["N", 0.3077, 0.8128, 0.6963], ["O", 0.1976, 0.7992, 0.8537], ["P", 0.8378, 0.6706, 0.7371], ["O", 0.2819, 0.5167, 0.7251], ["P", 0.4498, 0.8607, 0.7137], ["O", 0.3285, 0.4861, 0.9193], ["O", 0.5142, 0.0575, 0.6236], ["O", 0.208, 0.3808, 0.9649], ["O", 0.0269, 0.8705, 0.9212], ["O", 0.8034, 0.7116, 0.8669], ["O", 0.87, 0.826, 0.7464], ["O", 0.9992, 0.1362, 0.8498], ["O", 0.128, 0.2409, 0.9175], ["O", 0.065, 0.9923, 0.9652], ["Y", 0.1666, 0.6417, 0.7327], ["Y", 0.7817, 0.7882, 0.926], ["P", 0.474, 0.9802, 0.8249], ["O", 0.2898, 0.894, 0.6436], ["O", 0.981, 0.3058, 0.6675], ["O", 0.7464, 0.6077, 0.6262], ["Y", 0.7353, 0.2316, 0.7831], ["O", 0.9358, 0.9166, 0.6254], ["P", 0.7996, 0.3132, 0.9496], ["O", 0.783, 0.8016, 0.6677], ["O", 0.3222, 0.1225, 0.6254], ["O", 0.7234, 0.4432, 0.8642], ["O", 0.1418, 0.6575, 0.7796], ["O", 0.0093, 0.6671, 0.6126], ["O", 0.0829, 0.7727, 0.6746], ["O", 0.0095, 0.5916, 0.8237], ["O", 0.9468, 0.4099, 0.785], ["P", 0.0308, 0.8424, 0.9527], ["O", 0.0096, 0.1801, 0.7152], ["N", 0.3628, 0.0235, 0.8128], ["P", 0.2237, 0.79, 0.6683], ["O", 0.9986, 0.4429, 0.7118], ["N", 0.6371, 0.0194, 0.9139], ["N", 0.606, 0.1386, 0.8248], ["O", 0.5398, 0.8017, 0.703], ["P", 0.0638, 0.5326, 0.8003], ["O", 0.2882, 0.9374, 0.9008], ["Y", 0.3266, 0.8195, 0.9362], ["O", 0.4669, 0.8482, 0.8175], ["Y", 0.5259, 0.6025, 0.6966], ["O", 0.6583, 0.2589, 0.739], ["N", 0.1833, 0.38, 0.8703], ["O", 0.2109, 0.1593, 0.8693], ["Y", 0.5523, 0.3649, 0.935], ["N", 0.6834, 0.8815, 0.9572], ["O", 0.45, 0.9711, 0.8619], ["P", 0.6815, 0.1497, 0.7256], ["O", 0.3599, 0.2077, 0.9572], ["O", 0.8302, 0.1153, 0.8118], ["O", 0.1071, 0.9231, 0.7709], ["O", 0.4806, 0.4729, 0.6218], ["O", 0.6852, 0.865, 0.6258], ["N", 0.5055, 0.9825, 0.9605], ["P", 0.9028, 0.3592, 0.6885], ["N", 0.875, 0.7268, 0.962], ["P", 0.1232, 0.1554, 0.7231], ["Y", 0.5892, 0.5098, 0.7886], ["O", 0.1819, 0.468, 0.624], ["O", 0.739, 0.6835, 0.8162], ["O", 0.3399, 0.6411, 0.9606], ["O", 0.544, 0.0262, 0.7122], ["O", 0.7583, 0.3217, 0.9198], ["O", 0.2336, 0.4132, 0.7734], ["O", 0.7401, 0.0948, 0.7475], ["O", 0.8272, 0.2076, 0.6249], ["P", 0.1655, 0.376, 0.9034], ["O", 0.359, 0.5558, 0.6655], ["O", 0.9533, 0.6104, 0.8853], ["O", 0.4762, 0.5134, 0.9608], ["O", 0.3918, 0.811, 0.7428], ["N", 0.1691, 0.5002, 0.818], ["O", 0.7491, 0.6278, 0.7105], ["P", 0.8455, 0.0707, 0.8401], ["O", 0.3887, 0.7056, 0.623], ["O", 0.4211, 0.5355, 0.8085], ["N", 0.2669, 0.2718, 0.7345], ["O", 0.4742, 0.506, 0.7474], ["O", 0.85, 0.4384, 0.672], ["O", 0.6043, 0.4901, 0.6667], ["P", 0.2655, 0.4361, 0.8072], ["P", 0.4056, 0.0681, 0.6421], ["P", 0.8136, 0.9007, 0.6435], ["O", 0.7781, 0.2122, 0.6985], ["P", 0.8336, 0.7888, 0.8369], ["O", 0.4674, 0.2467, 0.8452], ["Y", 0.8639, 0.6454, 0.6671], ["P", 0.3347, 0.5025, 0.9518], ["O", 0.7216, 0.569, 0.9081], ["P", 0.3132, 0.4263, 0.7445], ["P", 0.9352, 0.197, 0.6427]]}, "structure_after_r2scan": {"lattice_angstrom": [[9.567, 5.524, 0.0], [-9.567, 5.524, 0.0], [0.0, 0.0, 47.786]], "sites_fractional": [["Ga", 0.0034, 0.5184, 0.5873], ["Ga", 0.1498, 0.8142, 0.5871], ["Ga", 0.9963, 0.0, 0.5882], ["Ga", 0.1602, 0.3374, 0.591], ["Ga", 0.3421, 0.6692, 0.5845], ["Ga", 0.3278, 0.1578, 0.5873], ["Ga", 0.4981, 0.4977, 0.5835], ["Ga", 0.6697, 0.8344, 0.5868], ["Ga", 0.4966, 0.0001, 0.5864], ["Ga", 0.6589, 0.3304, 0.5867], ["Ga", 0.8464, 0.6638, 0.591], ["Ga", 0.8301, 0.1738, 0.5851], ["N", 0.1773, 0.6669, 0.5718], ["N", 0.3227, 0.9879, 0.5741], ["N", 0.1649, 0.1693, 0.5761], ["N", 0.3312, 0.4965, 0.5731], ["N", 0.5071, 0.8395, 0.5734], ["N", 0.4918, 0.325, 0.5727], ["N", 0.6715, 0.6678, 0.5746], ["N", 0.8341, 0.0064, 0.5741], ["N", 0.6617, 0.1674, 0.5731], ["N", 0.8254, 0.4934, 0.5735], ["N", 0.9966, 0.8369, 0.5733], ["N", 0.9998, 0.3431, 0.575], ["Ga", 0.1679, 0.6669, 0.532], ["Ga", 0.3311, 0.9976, 0.5332], ["Ga", 0.1665, 0.1675, 0.5342], ["Ga", 0.332, 0.4987, 0.5327], ["Ga", 0.5015, 0.8347, 0.5326], ["Ga", 0.4989, 0.3315, 0.5324], ["Ga", 0.6691, 0.6676, 0.5336], ["Ga", 0.8339, 0.0006, 0.5331], ["Ga", 0.666, 0.1673, 0.5325], ["Ga", 0.8321, 0.4997, 0.5331], ["Ga", 0.999, 0.8334, 0.5331], ["Ga", 0.0015, 0.3362, 0.5337], ["N", 0.0, 0.5, 0.5194], ["N", 0.1667, 0.8333, 0.5194], ["N", 0.0, 0.0, 0.5194], ["N", 0.1667, 0.3333, 0.5194], ["N", 0.3333, 0.6667, 0.5194], ["N", 0.3333, 0.1667, 0.5194], ["N", 0.5, 0.5, 0.5194], ["N", 0.6667, 0.8333, 0.5194], ["N", 0.5, 0.0, 0.5194], ["N", 0.6667, 0.3333, 0.5194], ["N", 0.8333, 0.6667, 0.5194], ["N", 0.8333, 0.1667, 0.5194], ["Ga", 0.0, 0.5, 0.4784], ["Ga", 0.1667, 0.8333, 0.4784], ["Ga", 0.0, 0.0, 0.4784], ["Ga", 0.1667, 0.3333, 0.4784], ["Ga", 0.3333, 0.6667, 0.4784], ["Ga", 0.3333, 0.1667, 0.4784], ["Ga", 0.5, 0.5, 0.4784], ["Ga", 0.6667, 0.8333, 0.4784], ["Ga", 0.5, 0.0, 0.4784], ["Ga", 0.6667, 0.3333, 0.4784], ["Ga", 0.8333, 0.6667, 0.4784], ["Ga", 0.8333, 0.1667, 0.4784], ["N", 0.1667, 0.6667, 0.4651], ["N", 0.3333, 1.0, 0.4651], ["N", 0.1667, 0.1667, 0.4651], ["N", 0.3333, 0.5, 0.4651], ["N", 0.5, 0.8333, 0.4651], ["N", 0.5, 0.3333, 0.4651], ["N", 0.6667, 0.6667, 0.4651], ["N", 0.8333, 1.0, 0.4651], ["N", 0.6667, 0.1667, 0.4651], ["N", 0.8333, 0.5, 0.4651], ["N", 0.0, 0.8333, 0.4651], ["N", 1.0, 0.3333, 0.4651], ["Ga", 0.1667, 0.6667, 0.4241], ["Ga", 0.3333, 1.0, 0.4241], ["Ga", 0.1667, 0.1667, 0.4241], ["Ga", 0.3333, 0.5, 0.4241], ["Ga", 0.5, 0.8333, 0.4241], ["Ga", 0.5, 0.3333, 0.4241], ["Ga", 0.6667, 0.6667, 0.4241], ["Ga", 0.8333, 1.0, 0.4241], ["Ga", 0.6667, 0.1667, 0.4241], ["Ga", 0.8333, 0.5, 0.4241], ["Ga", 0.0, 0.8333, 0.4241], ["Ga", 1.0, 0.3333, 0.4241], ["N", 0.0, 0.5, 0.4107], ["N", 0.1667, 0.8333, 0.4107], ["N", 0.0, 0.0, 0.4107], ["N", 0.1667, 0.3333, 0.4107], ["N", 0.3333, 0.6667, 0.4107], ["N", 0.3333, 0.1667, 0.4107], ["N", 0.5, 0.5, 0.4107], ["N", 0.6667, 0.8333, 0.4107], ["N", 0.5, 0.0, 0.4107], ["N", 0.6667, 0.3333, 0.4107], ["N", 0.8333, 0.6667, 0.4107], ["N", 0.8333, 0.1667, 0.4107], ["Ga", 0.0, 0.5, 0.3698], ["Ga", 0.1667, 0.8333, 0.3698], ["Ga", 0.0, 0.0, 0.3698], ["Ga", 0.1667, 0.3333, 0.3698], ["Ga", 0.3333, 0.6667, 0.3698], ["Ga", 0.3333, 0.1667, 0.3698], ["Ga", 0.5, 0.5, 0.3698], ["Ga", 0.6667, 0.8333, 0.3698], ["Ga", 0.5, 0.0, 0.3698], ["Ga", 0.6667, 0.3333, 0.3698], ["Ga", 0.8333, 0.6667, 0.3698], ["Ga", 0.8333, 0.1667, 0.3698], ["N", 0.1667, 0.6667, 0.3564], ["N", 0.3333, 1.0, 0.3564], ["N", 0.1667, 0.1667, 0.3564], ["N", 0.3333, 0.5, 0.3564], ["N", 0.5, 0.8333, 0.3564], ["N", 0.5, 0.3333, 0.3564], ["N", 0.6667, 0.6667, 0.3564], ["N", 0.8333, 1.0, 0.3564], ["N", 0.6667, 0.1667, 0.3564], ["N", 0.8333, 0.5, 0.3564], ["N", 0.0, 0.8333, 0.3564], ["N", 1.0, 0.3333, 0.3564], ["H", 0.3333, 1.0, 0.335], ["H", 0.1667, 0.1667, 0.335], ["H", 0.3333, 0.5, 0.335], ["H", 0.5, 0.8333, 0.335], ["H", 0.6667, 0.6667, 0.335], ["H", 0.6667, 0.1667, 0.335], ["H", 0.8333, 0.5, 0.335], ["H", 0.0, 0.8333, 0.335], ["H", 1.0, 0.3333, 0.335], ["Ga", 0.9925, 0.4921, 0.9989], ["Ga", 0.169, 0.8323, 0.0005], ["Ga", 0.0069, 0.9981, 0.0011], ["Ga", 0.168, 0.3332, 0.0029], ["Ga", 0.3363, 0.6652, 0.0027], ["Ga", 0.3332, 0.1675, 0.995], ["Ga", 0.5025, 0.5025, 0.0023], ["Ga", 0.6694, 0.838, 0.9962], ["Ga", 0.4993, 0.9997, 0.9993], ["Ga", 0.668, 0.3314, 0.0046], ["Ga", 0.8401, 0.6731, 0.9996], ["Ga", 0.831, 0.1625, 0.9991], ["N", 0.1643, 0.6587, 0.0123], ["N", 0.3349, 0.0036, 0.0124], ["N", 0.1718, 0.1687, 0.0131], ["N", 0.3363, 0.5006, 0.0151], ["N", 0.5015, 0.8319, 0.0135], ["N", 0.4993, 0.3336, 0.0128], ["N", 0.6689, 0.671, 0.012], ["N", 0.8381, 0.0003, 0.0123], ["N", 0.6666, 0.163, 0.0148], ["N", 0.8353, 0.5032, 0.0139], ["N", 0.0053, 0.8334, 0.0157], ["N", 0.9981, 0.3297, 0.013], ["Ga", 0.1656, 0.6656, 0.0541], ["Ga", 0.3339, 0.0014, 0.0534], ["Ga", 0.168, 0.166, 0.054], ["Ga", 0.3339, 0.5004, 0.0556], ["Ga", 0.5014, 0.834, 0.0541], ["Ga", 0.4983, 0.3322, 0.0543], ["Ga", 0.6679, 0.6688, 0.0536], ["Ga", 0.8338, 0.9999, 0.0536], ["Ga", 0.6664, 0.1648, 0.0549], ["Ga", 0.8347, 0.502, 0.0546], ["Ga", 0.0007, 0.8333, 0.0551], ["Ga", 0.9987, 0.3324, 0.0542], ["N", 0.0, 0.5, 0.0677], ["N", 0.1667, 0.8333, 0.0677], ["N", 0.0, 0.0, 0.0677], ["N", 0.1667, 0.3333, 0.0677], ["N", 0.3333, 0.6667, 0.0677], ["N", 0.3333, 0.1667, 0.0677], ["N", 0.5, 0.5, 0.0677], ["N", 0.6667, 0.8333, 0.0677], ["N", 0.5, 0.0, 0.0677], ["N", 0.6667, 0.3333, 0.0677], ["N", 0.8333, 0.6667, 0.0677], ["N", 0.8333, 0.1667, 0.0677], ["Ga", 0.0, 0.5, 0.1087], ["Ga", 0.1667, 0.8333, 0.1087], ["Ga", 0.0, 0.0, 0.1087], ["Ga", 0.1667, 0.3333, 0.1087], ["Ga", 0.3333, 0.6667, 0.1087], ["Ga", 0.3333, 0.1667, 0.1087], ["Ga", 0.5, 0.5, 0.1087], ["Ga", 0.6667, 0.8333, 0.1087], ["Ga", 0.5, 0.0, 0.1087], ["Ga", 0.6667, 0.3333, 0.1087], ["Ga", 0.8333, 0.6667, 0.1087], ["Ga", 0.8333, 0.1667, 0.1087], ["N", 0.1667, 0.6667, 0.1221], ["N", 0.3333, 1.0, 0.1221], ["N", 0.1667, 0.1667, 0.1221], ["N", 0.3333, 0.5, 0.1221], ["N", 0.5, 0.8333, 0.1221], ["N", 0.5, 0.3333, 0.1221], ["N", 0.6667, 0.6667, 0.1221], ["N", 0.8333, 1.0, 0.1221], ["N", 0.6667, 0.1667, 0.1221], ["N", 0.8333, 0.5, 0.1221], ["N", 0.0, 0.8333, 0.1221], ["N", 1.0, 0.3333, 0.1221], ["Ga", 0.1667, 0.6667, 0.163], ["Ga", 0.3333, 1.0, 0.163], ["Ga", 0.1667, 0.1667, 0.163], ["Ga", 0.3333, 0.5, 0.163], ["Ga", 0.5, 0.8333, 0.163], ["Ga", 0.5, 0.3333, 0.163], ["Ga", 0.6667, 0.6667, 0.163], ["Ga", 0.8333, 1.0, 0.163], ["Ga", 0.6667, 0.1667, 0.163], ["Ga", 0.8333, 0.5, 0.163], ["Ga", 0.0, 0.8333, 0.163], ["Ga", 1.0, 0.3333, 0.163], ["N", 0.0, 0.5, 0.1764], ["N", 0.1667, 0.8333, 0.1764], ["N", 0.0, 0.0, 0.1764], ["N", 0.1667, 0.3333, 0.1764], ["N", 0.3333, 0.6667, 0.1764], ["N", 0.3333, 0.1667, 0.1764], ["N", 0.5, 0.5, 0.1764], ["N", 0.6667, 0.8333, 0.1764], ["N", 0.5, 0.0, 0.1764], ["N", 0.6667, 0.3333, 0.1764], ["N", 0.8333, 0.6667, 0.1764], ["N", 0.8333, 0.1667, 0.1764], ["Ga", 0.0, 0.5, 0.2174], ["Ga", 0.1667, 0.8333, 0.2174], ["Ga", 0.0, 0.0, 0.2174], ["Ga", 0.1667, 0.3333, 0.2174], ["Ga", 0.3333, 0.6667, 0.2174], ["Ga", 0.3333, 0.1667, 0.2174], ["Ga", 0.5, 0.5, 0.2174], ["Ga", 0.6667, 0.8333, 0.2174], ["Ga", 0.5, 0.0, 0.2174], ["Ga", 0.6667, 0.3333, 0.2174], ["Ga", 0.8333, 0.6667, 0.2174], ["Ga", 0.8333, 0.1667, 0.2174], ["N", 0.1667, 0.6667, 0.2308], ["N", 0.3333, 1.0, 0.2308], ["N", 0.1667, 0.1667, 0.2308], ["N", 0.3333, 0.5, 0.2308], ["N", 0.5, 0.8333, 0.2308], ["N", 0.5, 0.3333, 0.2308], ["N", 0.6667, 0.6667, 0.2308], ["N", 0.8333, 1.0, 0.2308], ["N", 0.6667, 0.1667, 0.2308], ["N", 0.8333, 0.5, 0.2308], ["N", 0.0, 0.8333, 0.2308], ["N", 1.0, 0.3333, 0.2308], ["H", 0.3333, 1.0, 0.2521], ["H", 0.1667, 0.1667, 0.2521], ["H", 0.3333, 0.5, 0.2521], ["H", 0.5, 0.8333, 0.2521], ["H", 0.6667, 0.6667, 0.2521], ["H", 0.6667, 0.1667, 0.2521], ["H", 0.8333, 0.5, 0.2521], ["H", 0.0, 0.8333, 0.2521], ["H", 1.0, 0.3333, 0.2521], ["N", 0.2107, 0.2681, 0.8218], ["P", 0.2887, 0.5786, 0.6418], ["N", 0.1566, 0.8155, 0.9609], ["O", 0.3075, 0.7224, 0.8903], ["N", 0.0937, 0.9839, 0.7191], ["N", 0.756, 0.0864, 0.8652], ["O", 0.0868, 0.4438, 0.9092], ["P", 0.1594, 0.227, 0.8528], ["Y", 0.5997, 0.2015, 0.8743], ["N", 0.8507, 0.9623, 0.9014], ["P", 0.4837, 0.1735, 0.8164], ["O", 0.4527, 0.2134, 0.9034], ["P", 0.6483, 0.999, 0.9482], ["O", 0.8587, 0.0464, 0.6576], ["Y", 0.1373, 0.8172, 0.8082], ["O", 0.6253, 0.3478, 0.6254], ["Y", 0.2207, 0.0923, 0.9144], ["N", 0.5513, 0.275, 0.7913], ["P", 0.3031, 0.8461, 0.8763], ["P", 0.6112, 0.4713, 0.6358], ["Y", 0.104, 0.5425, 0.8645], ["O", 0.9754, 0.8443, 0.8285], ["O", 0.1888, 0.6321, 0.6546], ["P", 0.799, 0.5618, 0.8811], ["N", 0.9886, 0.7048, 0.7299], ["P", 0.7532, 0.0164, 0.8946], ["O", 0.4422, 0.1153, 0.6706], ["O", 0.0483, 0.2004, 0.6248], ["O", 0.7636, 0.5553, 0.7629], ["N", 0.7844, 0.1587, 0.9592], ["O", 0.6792, 0.3262, 0.9657], ["O", 0.9358, 0.4266, 0.9612], ["P", 0.0362, 0.8652, 0.7416], ["O", 0.78, 0.8873, 0.8414], ["N", 0.305, 0.7956, 0.6958], ["O", 0.1924, 0.7821, 0.8539], ["P", 0.8266, 0.656, 0.7392], ["O", 0.2782, 0.4944, 0.7258], ["P", 0.4449, 0.843, 0.714], ["O", 0.3255, 0.4746, 0.9193], ["O", 0.5121, 0.0516, 0.6237], ["O", 0.2065, 0.3742, 0.9649], ["O", 0.0203, 0.8607, 0.921], ["O", 0.8044, 0.7014, 0.8671], ["O", 0.8715, 0.8133, 0.7492], ["O", 0.9922, 0.1175, 0.8506], ["O", 0.123, 0.228, 0.9182], ["O", 0.0588, 0.9856, 0.9645], ["Y", 0.1616, 0.6244, 0.7328], ["Y", 0.7755, 0.7763, 0.9261], ["P", 0.4683, 0.9594, 0.8256], ["O", 0.2889, 0.8861, 0.644], ["O", 0.9761, 0.3041, 0.6657], ["O", 0.7547, 0.6051, 0.6282], ["Y", 0.7282, 0.2086, 0.7828], ["O", 0.9387, 0.9162, 0.6249], ["P", 0.7971, 0.3083, 0.9495], ["O", 0.794, 0.8042, 0.6683], ["O", 0.3193, 0.1136, 0.6254], ["O", 0.7156, 0.4314, 0.864], ["O", 0.1324, 0.6359, 0.7796], ["O", 0.0135, 0.6663, 0.6115], ["O", 0.0798, 0.7582, 0.6739], ["O", 0.0017, 0.5749, 0.8238], ["O", 0.9364, 0.3904, 0.7855], ["P", 0.0262, 0.8355, 0.9526], ["O", 0.0244, 0.1718, 0.7068], ["N", 0.3566, 0.0009, 0.8127], ["P", 0.2209, 0.7771, 0.6679], ["O", 0.9984, 0.4271, 0.7118], ["N", 0.6324, 0.0119, 0.9139], ["N", 0.5998, 0.1182, 0.8248], ["O", 0.5313, 0.7774, 0.7047], ["P", 0.054, 0.5128, 0.8008], ["O", 0.2807, 0.9232, 0.9005], ["Y", 0.3227, 0.8115, 0.9363], ["O", 0.4621, 0.8275, 0.8186], ["Y", 0.5047, 0.5733, 0.6991], ["O", 0.6545, 0.2399, 0.7382], ["N", 0.1777, 0.3635, 0.8706], ["O", 0.2047, 0.142, 0.8699], ["Y", 0.5479, 0.3551, 0.9343], ["N", 0.6802, 0.8756, 0.957], ["O", 0.4442, 0.954, 0.8623], ["P", 0.6804, 0.1328, 0.7248], ["O", 0.3572, 0.2011, 0.9572], ["O", 0.8275, 0.0999, 0.8119], ["O", 0.118, 0.8993, 0.7684], ["O", 0.4888, 0.4764, 0.6222], ["O", 0.6869, 0.8555, 0.626], ["N", 0.5019, 0.9773, 0.9604], ["P", 0.8988, 0.3487, 0.6885], ["N", 0.8716, 0.7179, 0.9619], ["P", 0.1192, 0.1359, 0.7209], ["Y", 0.5784, 0.4845, 0.7905], ["O", 0.1868, 0.458, 0.6237], ["O", 0.7229, 0.6628, 0.8176], ["O", 0.3379, 0.634, 0.9602], ["O", 0.5452, 0.0075, 0.7111], ["O", 0.7561, 0.3138, 0.9195], ["O", 0.2191, 0.3914, 0.7742], ["O", 0.7423, 0.0792, 0.7462], ["O", 0.8214, 0.2012, 0.624], ["P", 0.1601, 0.3621, 0.9037], ["O", 0.3561, 0.5465, 0.6658], ["O", 0.9468, 0.5932, 0.8854], ["O", 0.4754, 0.5076, 0.9605], ["O", 0.3844, 0.7978, 0.7431], ["N", 0.1587, 0.4801, 0.8186], ["O", 0.73, 0.6173, 0.7137], ["P", 0.8399, 0.0547, 0.8404], ["O", 0.3911, 0.6971, 0.6228], ["O", 0.4097, 0.5129, 0.8088], ["N", 0.2534, 0.2455, 0.7366], ["O", 0.4622, 0.4781, 0.7498], ["O", 0.8428, 0.431, 0.6743], ["O", 0.603, 0.4839, 0.6676], ["P", 0.2541, 0.4146, 0.808], ["P", 0.4027, 0.0598, 0.6423], ["P", 0.8173, 0.8974, 0.6436], ["O", 0.7768, 0.1985, 0.6977], ["P", 0.8245, 0.7721, 0.8368], ["O", 0.4615, 0.2289, 0.844], ["Y", 0.8562, 0.6404, 0.6723], ["P", 0.3329, 0.495, 0.9516], ["O", 0.7158, 0.5573, 0.908], ["P", 0.3021, 0.4013, 0.7463], ["P", 0.9298, 0.1909, 0.6418]]}, "definitions": "The barrier for holes is the channel's valence edge less the insulator's, and that for electrons is the insulator's conduction edge less the channel's. By our own rule, the glass's valence edge passes over one filled level for every 20 anions, which in oxides usually puts it 0.2 to 0.7 eV under the highest, and with nitrogen can put it further. Its conduction edge passes over up to as many empty levels that are spread over fewer than ten atoms.", "run_times": ["r²SCAN and HSE06 on the channel's crystal (4 atoms): 11 s on 16 vCPUs (Intel Xeon).", "melt, quench and vibrations of the glass with PET-MAD, 6 runs (111 atoms): 2,135 to 3,174 s each on 4 vCPUs (AMD EPYC).", "r²SCAN relaxation of the glass in the DFT code, 4 runs (111 atoms): 310 to 670 s each on 16 vCPUs (AMD EPYC, Intel Xeon).", "levels of the glass in the DFT code, once with HSE06 and twice with dielectric-dependent PBE0, 4 runs (111 atoms): 219 to 534 s each on 16 vCPUs (AMD EPYC, Intel Xeon).", "r²SCAN relaxation of the glass in the DFT code, with no result, 2 runs: 648 to 773 s each on 16 vCPUs (AMD EPYC).", "melt and quench of the insulator on the channel with PET-MAD, 10 runs (296 atoms): 713 to 2,652 s each on 16 vCPUs (AMD EPYC, Intel Xeon).", "r²SCAN relaxation of the stack in the DFT code, 10 runs (386 atoms): 620 to 1,582 s each on 16 vCPUs (AMD EPYC, Intel Xeon)."]}